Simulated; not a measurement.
{"material": "amorphous As₇Se₆₅Te₂₈", "nominal_atomic_percent": {"As": 7.0, "Se": 65.0, "Te": 28.0}, "how_its_cells_were_made": "A learned potential (a NEP) cooled 6 melts of about 100 atoms (starting temperature 1200 K) at 0.7 K/ps, under 0.3 GPa, and another, PET-MAD, annealed them. VASP, in r²SCAN+rVV10 without spin, then relaxed each glass's atoms and volume at 0 K. The melts were cooled under a load, which was chosen to bring six trial glasses near their measured densities. So fast a quench leaves more disorder than a real glass has, and the composition may really crystallise or unmix.", "cell": "Number 6 of 6. One cell's values scatter about the glass's.", "atoms_in_the_cell": {"As": 8, "Se": 66, "Te": 28}, "structure": {"method": "A learned potential's quench, last relaxed in r²SCAN+rVV10 by our DFT code.", "cubic_cell_side_angstrom": 14.833, "positions_angstrom": {"As": [[2.0, 2.05, 2.99], [3.02, 7.57, 14.75], [12.93, 12.77, 13.72], [6.73, 11.18, 6.07], [4.06, 9.9, 12.29], [0.24, 0.02, 14.81], [8.46, 6.53, 8.02], [5.01, 2.52, 13.39]], "Se": [[11.77, 7.87, 3.62], [3.1, 11.66, 10.95], [13.89, 13.08, 1.09], [8.08, 7.97, 2.59], [1.45, 9.31, 7.99], [2.67, 12.45, 2.22], [6.73, 8.8, 6.44], [2.13, 3.18, 6.88], [3.06, 8.14, 11.02], [10.56, 12.45, 14.14], [13.25, 5.41, 5.49], [9.81, 8.42, 8.79], [12.96, 4.22, 11.51], [3.68, 6.53, 12.61], [5.06, 2.09, 0.93], [10.59, 1.81, 11.65], [12.82, 9.85, 13.65], [2.6, 2.6, 13.23], [7.0, 4.45, 2.99], [1.59, 9.79, 4.78], [11.39, 8.46, 7.04], [3.7, 12.87, 6.25], [2.04, 3.95, 4.52], [11.91, 14.75, 8.91], [2.32, 2.01, 9.5], [5.33, 0.19, 12.91], [8.01, 10.8, 0.37], [8.37, 5.83, 1.67], [14.71, 6.88, 0.16], [8.19, 11.97, 7.83], [0.68, 6.11, 9.59], [5.16, 12.14, 9.8], [10.26, 14.26, 3.39], [5.07, 1.59, 5.46], [8.91, 0.47, 12.42], [1.56, 13.61, 13.19], [8.8, 8.76, 14.41], [13.23, 0.32, 13.23], [7.17, 3.29, 8.48], [0.37, 7.25, 7.59], [8.88, 2.36, 5.55], [9.4, 9.14, 12.12], [6.73, 6.71, 9.8], [1.39, 13.38, 5.93], [6.01, 0.42, 3.71], [0.17, 12.41, 7.73], [9.61, 14.54, 14.57], [14.56, 1.2, 3.35], [4.88, 4.19, 1.98], [3.78, 6.73, 4.57], [1.55, 3.66, 1.31], [5.21, 5.45, 5.9], [5.26, 7.93, 0.94], [13.16, 11.19, 5.0], [10.21, 5.26, 8.98], [2.2, 10.14, 2.49], [0.83, 13.53, 9.65], [9.51, 3.01, 8.44], [6.62, 3.06, 10.76], [11.93, 4.87, 1.84], [7.94, 11.48, 4.02], [12.82, 3.37, 8.64], [3.78, 8.97, 7.81], [8.16, 3.23, 14.36], [2.31, 9.71, 14.03], [2.27, 3.67, 11.16]], "Te": [[14.39, 9.95, 11.6], [12.29, 2.77, 0.41], [12.47, 3.07, 6.17], [5.62, 12.2, 2.96], [6.87, 12.32, 11.67], [11.03, 11.23, 6.48], [10.97, 14.24, 6.05], [8.63, 1.34, 3.29], [0.23, 7.31, 2.64], [14.37, 3.5, 13.52], [14.53, 1.08, 9.27], [14.64, 1.11, 5.99], [3.89, 4.83, 7.95], [14.33, 4.6, 3.19], [10.16, 3.94, 13.21], [11.41, 12.86, 10.48], [4.83, 14.78, 7.46], [7.45, 5.29, 11.79], [7.21, 9.61, 10.95], [9.46, 8.02, 4.79], [12.27, 7.45, 14.49], [8.34, 14.43, 6.95], [12.66, 10.57, 9.51], [12.2, 10.24, 2.84], [4.17, 9.22, 5.26], [13.71, 6.76, 11.33], [3.74, 13.67, 14.52], [5.41, 10.46, 0.69]]}}, "density": {"method": "The volume that VASP's r²SCAN+rVV10 gave after the learned potential's quench.", "known_error": "It was about 4% under the measured density in 32 chalcogenide glasses and films.", "g_per_cm3": 4.78}, "thermal_conductivity": {"method": "Calculated by the harmonic theory of Allen and Feldman, in r²SCAN+rVV10 without spin, by our plane-wave PAW DFT code. That relaxed the cell's atoms again at its volume, to 0.003 eV/Å, and found its force constants by perturbation theory, at 300 eV and Γ. They were interpolated to 4×4×4 wavevectors, with the long-ranged forces of the Born charges. A mode's diffusivity sums its couplings to the others by the heat flux, and we gave that sum's delta function a Gaussian's standard deviation of 0.31 meV, which is four spacings of the lower half of the modes. The modes have Bose–Einstein statistics, and the structure is frozen at every temperature. Anharmonicity, the long free paths of sound waves, any electrons' heat and a film's interfaces are left out.", "known_error": "It usually reads low, and it failed its check on changes. For about 35 chalcogenide glasses and films at room temperature, it gave a median of about 0.75 of the measured value, and 0.6 to 1.15 for eight in ten. Most bulk selenides read about 0.7, as did Ge₂Sb₂Te₅, the best-measured film, while one laboratory's films and two Te-rich glasses mostly read high. It followed the changes among bulk Ge–Ga–Se glasses, but among like tellurides it did worse than assuming none. Other temperatures are unchecked, and many such glasses soften or crystallise below 600 K.", "at_300_k_w_per_m_k": 0.137, "along_x_y_and_z_at_300_k_w_per_m_k": [0.122, 0.149, 0.139], "by_temperature_w_per_m_k": {"100 K": 0.128, "150 K": 0.133, "200 K": 0.135, "250 K": 0.136, "300 K": 0.137, "400 K": 0.137, "500 K": 0.137, "600 K": 0.138}}, "dielectric_response": {"method": "Perturbation theory in r²SCAN+rVV10 by our DFT code, on one shifted k-point, with the ions' part from the harmonic modes at Γ. One soft mode can dominate that part in a cell.", "known_error": "These weren't checked against measurements, and defect levels in a quenched cell's gap can inflate them. In 99 chalcogenide cells the electronic constant was a median 6% above that of a method in VASP, and the static one 9%. In this cell, the program warned that the k-points may be too few for this response.", "electronic_dielectric_constant": 12.0, "static_dielectric_constant": 22.9, "mean_born_charges_e": {"As": 1.44, "Se": -0.73, "Te": 1.3}}, "run_times": ["r²SCAN+rVV10 relaxation, perturbation theory with a field and Allen–Feldman sums in our DFT code (102 atoms): 3,003 s on 16 vCPUs (AMD EPYC)."]}